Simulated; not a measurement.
{"formula": "BaGeO3", "space_group": "P2_12_12_1", "property": "point defect", "of": {"defect": "Sb on Ge's site"}, "method": {"name": "r²SCAN supercell at one k-point, searched from several starting structures in PBEsol, relaxed in VASP, given its energies by single points in our DFT code, corrected for its size, and set against HSE06's band edges", "program": "VASP 6.6.1 for the supercells' structures, with our DFT code for their energies, our DFT code for the band edges and the permittivity, and pydefect 0.10.1 for the correction", "known_error": "Twenty donors' levels were 0.15 eV from measured ones on average, but the seven deeper than 0.1 eV were 0.4 off and the worst 1.4; formation energies were 0.5 eV off for Schottky and Frenkel pairs, nearly all in halides, and a like calculation of neutral oxygen vacancies was 0.8 eV off. All those tests but the oxygen vacancies' had VASP's energies for the supercells, and not our DFT code's. The cells weren't relaxed again in our DFT code, which would usually change the energies only slightly. A capture's relaxation and emission peak are more sensitive to that."}, "notes": ["Charges from +1 to −1 were calculated, in a supercell of 80 atoms whose images lie 10.9 Å apart. There, at one mean-value k-point, away from Γ, VASP relaxed nine defect structures with PBEsol, and then, with r²SCAN, the best at each charge that the defect held. A relaxation stops, often at its first step in the second functional, once it is predicted to gain under 4 meV more in the first or 8 meV in the second, and that gain is counted. One that runs out of steps may have up to 50 meV left. The size correction (after Kumagai and Oba) uses a static permittivity of 10.2 to 11.7 by axis.", "The remaining notes are on the crystal's structure and ground state.", "A real form can lie above another if it is made at high pressure or temperature. DFT can also misrank two forms, as r²SCAN puts rutile above anatase, and hcp Co above bcc.", "The gap in r²SCAN is typically 20 to 30% too narrow, by our tests."], "caution": "Some of these results are doubtful; see the notes after them.", "values": {"host_band_gap_eV": 5.49, "stable_charges": [1, 0, -1], "transition_levels": [{"charges": "+1/0", "above_valence_band_eV": 3.56, "below_conduction_band_eV": 1.93}, {"charges": "0/-1", "above_valence_band_eV": 3.78, "below_conduction_band_eV": 1.7}], "formation_energy_with_fermi_level_at_valence_band_top_eV": {"+1": -1.72, "0": 1.84, "-1": 5.62}, "formation_energy_with_fermi_level_in_mid_gap_eV": 1.02, "growth_for_these_energies": {"favours_the_defect": "most", "chemical_potentials_from_elements_at_0_K_eV": {"Sb": -0.07, "Ge": -1.07}, "in_equilibrium_with": ["solid Ba₂GeO₄ from the Materials Project", "solid Ba₂Sb₂O₅ from the Materials Project", "solid BaSb₂O₆ from the Materials Project"]}, "unpaired_electrons": {"+1": 0, "0": 1, "-1": 0}, "capture_of_a_carrier": {"charge_before": 0, "captures": "hole", "zero_phonon_line_eV": 3.56, "relaxation_energy_eV": 1.88, "mean_phonon_energy_meV": 47, "huang_rhys_factor": 40.1, "classical_barrier_to_nonradiative_capture_eV": 0.38, "emission_peak_if_radiative_eV": 1.68, "emission_width_at_300_K_eV": 0.82}}, "structure": {"cell": {"a": 4.625, "b": 5.735, "c": 12.875}, "sites": [["Ba", "4a", 0.2237, 0.1828, 0.3606], ["Ge", "4a", 0.1742, 0.8074, 0.5762], ["O", "4a", 0.2099, 0.2865, 0.9492], ["O", "4a", 0.2368, 0.1026, 0.5884], ["O", "4a", 0.2443, 0.6156, 0.6757]], "relaxed_in": "r²SCAN", "starting_structure": "a calculated one from the Materials Project"}, "ground_state": {"method": "r²SCAN", "program": "our DFT code", "energy_above_hull_meV_per_atom": 15, "magnetic_order": "none"}, "notes_on_the_results": {"notes": ["Aligned by the mean electrostatic potential, HSE06's valence-band top lies 0.80 eV below r²SCAN's, and its conduction-band bottom 0.34 eV above r²SCAN's, whose gap is 4.35 eV with the supercell's settings. Unless it is said below, a deep level stays put while those edges move, so its depth changes by that edge's shift.", "The formation energies and levels are from single points in our DFT code with r²SCAN, at the same k-point, on the structures that VASP relaxed: the perfect cell's and the defect's at charges of +1, 0 and −1. The elements' energies are our DFT code's too, as the chemical potentials are. The structures, the spins, the orbitals that decide which states count and the relaxation that follows a capture are VASP's. So are r²SCAN's own gap and band edges above, and the energy by which the perfect crystal traps a carrier, which therefore compares only roughly with the energies here.", "At a charge of +1, it has 4 O at 1.86 to 1.96 Å, where Ge had 4 O at 1.72 to 1.81 Å, and lies 0.3 Å off the site. At a charge of 0, with one unpaired electron and 92% of the atoms' spin on two O and one Sb, it has 4 O at 1.97 to 2.01 Å, where Ge had 4 O at 1.72 to 1.81 Å, and lies 0.4 Å off the site. At a charge of −1, it has 4 O at 2.04 to 2.08 Å, where Ge had 4 O at 1.72 to 1.81 Å, and lies 0.5 Å off the site, and one O atom has moved 0.7 Å away from the defect's site.", "At a charge of 0 the defect can capture a hole from the valence-band top, which frees 3.56 eV. The atoms then move, by 6.3 amu^½ Å in mass-weighted distance, and give 1.88 eV to phonons, so the emission peaks at 1.68 eV. Of that relaxation, 0.35 eV is the correction for the cell's size, mostly for the ions' polarisation beyond it. The motion and its forces are only those within the cell. By the forces that set off that motion, the phonons' mean energy is 47 meV, and so the Huang–Rhys factor is 40. That makes the band 0.70 eV wide at half its height in the cold, and 0.82 eV at 300 K. The two states' parabolas cross 0.38 eV up, which is the classical barrier to capture without light. Any error in HSE06's gap passes into these energies. Stiff modes rule the phonons' mean energy, so the Huang–Rhys factor is a lower bound. The hole is taken from its band's edge, though by this method it first traps itself in this crystal, by 0.87 eV, which would lower the zero-phonon line by as much. In our tests in GaN, this method's emission peaks were 0.15 to 0.9 eV too low.", "O₂ is taken as no richer than at 1000 K and 1 bar, and all else is at 0 K. With the Fermi level less than 1.72 eV above the valence-band top its energy is below zero, so it would form until it had pushed the Fermi level back.", "The charge 0 is stable by only 0.11 eV, which is within this method's error, so it may not be stable at all. Only the nearest neighbours are listed, so longer bonds may be left out. HSE06 often makes so wide a gap too narrow, by a few tenths of an eV or, in the widest, by over 2 eV, so levels may lie further from one edge or both than is given, and one just inside the true gap may be missed. The edges' error also passes into the formation energies of charged states, and of those with a shallow or localised carrier.", "The remaining notes are on the crystal's structure and ground state.", "The crystal lies 15 meV per atom above another structure of this formula, one from OQMD in space group C2/c."]}, "run_times": {"this_property": ["Our DFT code, r²SCAN single point, 5 runs: from 19 s (20 atoms, 24 k-points) to 80 s (80 atoms, 1 k-point, spin-polarised) on 4 vCPUs (Intel Xeon), summing to 3.6 min.", "Our DFT code, HSE06 single point with band energies (20 atoms, 18 k-points, bands at 2 k-points): 2.7 min on 16 vCPUs (Intel Xeon).", "Our DFT code, r²SCAN single point with band energies (20 atoms, 64 k-points, bands at 4 k-points): 25 s on 4 vCPUs (Intel Xeon 6975P-C).", "Our DFT code, r²SCAN DFPT Γ-point phonons, permittivity and Born charges with their ground state (20 atoms, 24 k-points, further k-points of its own for the field's response): 7.3 min on 4 vCPUs (Intel Xeon Platinum 8259CL).", "pydefect, finite-size charge corrections, 10 runs: 2 to 3 s each on 4 vCPUs (AMD EPYC), summing to 27 s.", "Its runs, timed or not, include those on the perfect crystal, and any on an element, but not those behind its hull of competing phases."]}}